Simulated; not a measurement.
{"fragment": "Ti(N(CH3)2)4", "formula": "TiC8H24N4", "covered_by": "H*, 24 in the cell, or 13.2 a nm²", "face": "C54-TiSi₂(111)", "about": "Part of a network of reactions for the thermal atomic layer deposition of TiSi2 on itself. The slab was cut from the crystal at rev-vdW-DF2's lattice (a = 4.805, b = 8.267, c = 8.541 Å), and is 6.9 Å thick, with its lowest 42% of atoms held and Si outermost. In rev-vdW-DF2 it had the lowest surface energy of 26 endings of 9 low-index faces that aren't polar, each in its smallest cell, at chemical potentials midway between those of the film's equilibria with its two neighbouring solids. In rev-vdW-DF2's tests of this slab with Cl, CO and an adatom, a finer k-mesh than the energies' moved an energy of adsorption by up to 0.01 eV (1.1%), a wider cell (where the site was the same) by 0.006 eV (0.5%), and more held layers by 0.04 eV (3.5%), where the percentages are of those energies' mean size. The film is taken to be this form of the crystal, though it may grow in another, or be amorphous.", "method": "Plane-wave PAW DFT in our DFT code. rev-vdW-DF2 made the structures and vibrations, from starts that learned potentials proposed, and r²SCAN+rVV10, optB88-vdW and RPBE are single points on those structures. optB88-vdW is close kin to rev-vdW-DF2, so their agreement shows little. RPBE has no dispersion, so it binds large fragments too weakly, to the slab and to each other. A star marks what is adsorbed. Energies are electronic, with no zero-point energy unless they say so. PET-MAD ran with D3 dispersion. The slab is Ti32Si64, with its lowest 40 atoms held, in a cell of 1.82 nm² by 27.5 Å, with a dipole correction. Its k-mesh is 2×2 shifted for structures and 2×2 shifted for energies, which are extrapolated from a Gaussian smearing of 0.2 eV. Each energy had a search for lower electronic states. rev-vdW-DF2's also tested for a magnet, and the other methods have spin only where it found one. In a bond or a structure the slab's atoms are marked (s) and the layer's (l), and z is from the slab's highest atom under the layer alone. Atoms count as bonded within 1.22 times the sum of their covalent radii plus 0.1 Å, and hollows of different stacking aren't told apart. Wavenumbers are with the slab held still, so by the reduced mass the stretch of a bond to one of its atoms is too low, by up to about half where that atom is much the lighter. The layer is held still too, so the stretch of a heavy atom's bond to one of its light atoms can be several times too low. The layer's copies are spectators, and whatever the equation names is added to them. Every structure has that same count, which stay whole on the slab but are arranged anew, and its energy is taken against the layer alone, as its own search arranged it, which needn't be the lowest way. What is added can squeeze the spectators into the rest of a small cell, which can cost more than on a wide face at this coverage. Only a metal atom that is added, bare or in a complex, may bond to spectators, and not if one of its ligands is their like. Any other bond to one counts as another species, and so as another step. Whether such a layer would form, or last at a process's temperature, isn't tested here.", "the_layer_alone_in_rev-vdW-DF2": {"copies_by_their_bonds": {"H to 1 Si and 1 Ti": 18, "H to 1 Si": 5, "H to 1 Si and 2 Ti": 1}, "it_rebuilds_the_face": "It moves atoms of the slab by up to about 1.4 Å."}, "known_errors": ["Against 9 binding energies of H, O and small molecules on Ru, Rh and Ir, derived from measurements, the mean absolute error was 0.33 eV (29% of the mean size) in rev-vdW-DF2, 0.49 (43%) in r²SCAN+rVV10, 0.33 (29%) in optB88-vdW and 0.29 (25%) in RPBE. In rev-vdW-DF2, all of them were too strong. RPBE's error is mostly that of NH₃ and two alkanes, which it binds too weakly or not at all. In rev-vdW-DF2, 7 differences between them of over 0.2 eV (0.61 on average) were 25% off, and 100% had the right sign. So rev-vdW-DF2 missed our pass mark (0.2 eV and 25%, with differences under 50% off and 85% right in sign). Trends between faces are barely tested. No measured case had a halogen, a precursor or a large ligand, or was on Mo or a compound.", "In all 26 whole reactions that were checked against tabulated enthalpies (of metal halides, carbonyls and RuO₄), all four methods put the way from the gaseous precursor to the film too far uphill, by a mean 1.6 to 1.9 eV a molecule (47% to 57% of the mean size). Their spread doesn't show this error, and how it's shared among the steps is unknown.", "That check is of clean faces. Among spectators only two values were checked, water's binding among O on Ru and CO's barrier to burning among O on Rh (with 0.44 of a layer, against the measured 0.5), and the mean absolute error was 0.18 eV (20% of the mean size) in rev-vdW-DF2, 0.33 (37%) in r²SCAN+rVV10, 0.18 (21%) in optB88-vdW and 0.27 (30%) in RPBE. These are too few for a pass.", "A lower arrangement may exist. A fragment that is no step's reactant has seldom had such a start.", "Of 161 random states and tops on covered faces, a search twice as long from another seed found one lower by over 0.1 eV for 29 (18%), by 1.12 eV at most, and only a higher one for 25. It found one for 1 of the 2 that had none.", "In 14 random cases with no spin in the narrower cells, VASP's r²SCAN+rVV10 gave the saddles' heights over their two ends within 0.008 eV of this program's on average (1.0% of their mean size), and 0.04 eV at worst."], "search": "The learned potential PET-MAD relaxed 112 starts, and then 64 changes to the lowest. The starts brought the free molecule down onto the layer or into a hole in it, or took its poses from the clean face, so a lower form may lie behind a barrier. One more had DFT's state on the clean face, held while the spectators settled. Some were set aside, as one of the slab's atoms left its site (2 starts). Another learned potential relaxed the lowest again. DFT relaxed 7 of the proposed structures.", "reaction": "Ti(N(CH3)2)4(g) → Ti(N(CH3)2)4*", "its_energy_eV": {"covered": {"optB88-vdW": -1.84, "signs": "differ, but only by RPBE's"}, "clean": {"rev-vdW-DF2": -1.86, "r²SCAN+rVV10": -2.03, "optB88-vdW": -1.98, "RPBE": 0.38}}, "rise_from_the_clean_face_eV": {"optB88-vdW": 0.14, "signs": "differ, but only by RPBE's"}, "in_rev-vdW-DF2": {"bonded": "N to 1 Si", "bonded_on_the_clean_face": "Ti to 2 Si and 1 Ti; N to 1 Si (×2)", "bonds_to_the_slab_Å": {"N6–Si(s)": [1.93]}, "own_bonds_Å": {"Ti1–N6": 2.2, "C2–N6": 1.49, "N6–C7": 1.49, "Ti1–N15": 1.89, "C11–N15": 1.46, "N15–C16": 1.45, "Ti1–N24": 1.9, "C20–N24": 1.45, "N24–C25": 1.45, "Ti1–N33": 1.88, "C29–N33": 1.45, "N33–C34": 1.46}, "bader_charge_e": 0.0, "bader_charges_e": {"Ti1": 1.93, "C2": 0.27, "N6": -1.35, "C7": 0.27, "C11": 0.31, "N15": -1.11, "C16": 0.36, "C20": 0.33, "N24": -1.1, "C25": 0.35, "C29": 0.34, "N33": -1.11, "C34": 0.32}, "work_function_eV": {"the_layer_alone": 4.6, "with_it": 3.36}, "to_the_nearest_spectators_Å": ["H4–H(l) 2.29", "H32–H(l) 2.32", "H14–H(l) 2.34"]}, "notes_on_the_results": {"doubts": ["Ti(N(CH3)2)4*, with the layer, moves an atom of the slab by about 1.89 Å, so it doesn't simply lie on the face as that was cut."]}, "run_times": ["a search for a fragment's layers with the learned potential PET-MAD (139 atoms): 2,913 s on 16 vCPUs (AMD EPYC).", "anneals by molecular dynamics, and relaxations with a learned potential, and not DFT (120 atoms): 164 s on one shared H100.", "relaxations with a learned potential, and not DFT, 2 runs (120 to 157 atoms): 1 s each on one shared H100.", "rev-vdW-DF2 relaxation of a slab in our DFT code, 12 runs (120 to 157 atoms): 75 to 887 s each on 16 vCPUs (AMD EPYC, Intel Xeon).", "rev-vdW-DF2 single point on a slab in our DFT code, with a search for lower electronic states, 6 runs (120 to 157 atoms): 47 to 750 s each on 16 vCPUs (AMD EPYC, Intel Xeon).", "a search for a fragment's poses with the learned potential PET-MAD (133 atoms): 2,240 s on 16 vCPUs (AMD EPYC).", "a search for a fragment's poses among spectators with the learned potential PET-MAD (157 atoms): 1,279 s on 16 vCPUs (Intel Xeon).", "a search for spectators' places around a held fragment with the learned potential PET-MAD (157 atoms): 431 s on 16 vCPUs (Intel Xeon).", "r²SCAN+rVV10 single point on a slab in our DFT code, with a search for lower electronic states, 3 runs (120 to 157 atoms): 116 to 338 s each on 16 vCPUs (AMD EPYC, Intel Xeon).", "optB88-vdW single point on a slab in our DFT code, with a search for lower electronic states, 3 runs (120 to 157 atoms): 78 to 141 s each on 16 vCPUs (Intel Xeon).", "RPBE single point on a slab in our DFT code, with a search for lower electronic states, 3 runs (120 to 157 atoms): 33 to 38 s each on 16 vCPUs (AMD EPYC, Intel Xeon).", "rev-vdW-DF2 force constants of an adsorbate by finite differences in our DFT code, 7 runs (157 atoms): 686 to 1,403 s each on 16 vCPUs (AMD EPYC, Intel Xeon)."]}